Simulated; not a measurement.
{"formula": "GaAl3N4", "space_group": "Pmn2_1", "property": "vacancy", "of": {"defect": "Al vacancy", "site": ["Al", "2a", 0, 0.8314, 0.4996], "charge": 0}, "method": {"name": "r²SCAN supercell, relaxed in a fixed cell", "program": "dft", "known_error": "In 25 pure metals the vacancy's energy was 0.3 eV from the measured one on average and up to 1.1 eV off, and five vacancies other than O's in compounds with a gap were 0.2 to 1.1 eV too low; no alloy or metallic compound was checked, and of magnetic compounds only two oxides, whose O vacancies were 0.3 and 0.9 eV too high."}, "notes": ["It is in a supercell of 128 atoms that repeats every 11.9 Å.", "In the compound the chemical potential of Al is at most its element's, and wherever it is lower, the vacancy costs less by as much.", "Only the neutral defect was calculated, though in a crystal with a gap a charged one may cost less.", "An element's sites are numbered in the order in which the structure lists them.", "The remaining notes are on the crystal's structure and ground state.", "The gap in r²SCAN is typically 20 to 30% too narrow, by our tests."], "caution": "Some of these results are doubtful; see the notes after them.", "values": {"formation_energy_with_its_atom_put_in_its_element_eV": 9.54, "the_same_with_no_atom_moved_eV": 10.19, "element_as": "fcc Al (space group Fm-3m)", "change_of_net_moment_muB": 3.0}, "structure": {"cell": {"a": 6.248, "b": 5.41, "c": 5.039}, "sites": [["Ga", "2a", 0, 0.1661, 0], ["Al", "2a", 0, 0.8314, 0.4996], ["Al", "4b", 0.2499, 0.3339, 0.4995], ["N", "2a", 0, 0.1651, 0.3899], ["N", "2a", 0, 0.8248, 0.876], ["N", "4b", 0.2444, 0.6631, 0.3758]], "relaxed_in": "r²SCAN", "starting_structure": "a calculated one from the Alexandria database"}, "ground_state": {"method": "r²SCAN", "program": "dft", "energy_above_hull_meV_per_atom": 2, "magnetic_order": "none"}, "notes_on_the_results": {"notes": ["Of the sites that DFT relaxed, the cheapest is Al1.", "Relaxing moves the nearest atoms: 4 N by 0.19 Å outwards on average.", "The crystal's gap in r²SCAN is 4.18 eV, and the vacancy leaves 1.0 electrons in it, about 0.4 eV above the valence band, and 3.0 empty states in it, about 1.5 eV above the valence band.", "Many real oxides, nitrides and halides trap a hole on one or two anions beside a cation's vacancy, and a functional without exact exchange tends to spread it. So such a vacancy's empty levels may lie much deeper in the gap, and nothing here shows that it is a shallow acceptor.", "A learned potential (PET-OMat) gave DFT its first guesses, and found no other low minimum by pushing the atoms around this vacancy. Eight further starting structures for DFT had a new bond between two of the vacancy's anions. Those gave no clearly lower form. Also relaxed: Al2 from its first guess, at the same energy (its largest move is N's 0.22 Å and its highest filled level lies about 0.4 eV above the valence band); Al1 from a starting structure with bonded anions, 2.11 eV higher (its largest move is N's 0.90 Å, its shortest new contact is N–N at 1.40 Å and its highest filled level lies about 1.3 eV above the valence band); Al2 from a starting structure with bonded anions, 2.45 eV higher (its largest move is N's 0.95 Å, its shortest new contact is N–N at 1.39 Å and its highest filled level lies about 1.3 eV above the valence band); Al1 from a starting structure with bonded anions, 2.69 eV higher."]}, "run_times": {"this_property": ["The learned potential PET-OMat, relaxations of a supercell with a vacancy (127 atoms, 2 defect positions): 76 s on 16 vCPUs (AMD EPYC).", "r²SCAN relaxation in a fixed cell, 21 runs (4 k-points): from 20 s (128 atoms, 4 steps) to 71 s (127 atoms, 11 steps) on 16 vCPUs, summing to 19 min.", "r²SCAN single point, 31 runs (127 atoms, spin-polarised): from 32 s (4 k-points) to 2.0 min (16 k-points) on 16 vCPUs, summing to 22 min.", "r²SCAN single point, 2 runs (16 atoms): 9 s (32 k-points) and 12 s (128 k-points) on 4 vCPUs (AMD EPYC).", "Together these used 11 vCPU-hours.", "Its runs, timed or not, include those on the perfect crystal, but not any shared ones behind its element's energy."]}}